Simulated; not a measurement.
{"series": "A metal's adatom takes a ligand from the terrace and desorbs (the element that it takes: F; the atoms of that element that it already has: 5; its other ligands, which are O atoms: 0; the atoms of that element on the cell's terrace: 9)", "what_changes": "the metal and its face", "about": "These values are gathered from the members' own records, and the series may have further members that aren't given here. A pair of members is compared in the methods that have both. The methods disagree on it if two put it in opposite orders, each by more than any stated margin, and it's otherwise too close to tell if one is within that margin. Signs are counted likewise. A percentage is null where the mean size is within the margin. Agreement between methods doesn't show that they're right.", "quantities": [{"quantity": "the barrier to the ligand's uptake, from the lowest earlier minimum, in eV", "methods_and_checks": ["Plane-wave PAW DFT on slabs in the DFT code, with no zero-point terms. A learned potential proposed the structures, r²SCAN+rVV10 converged them, and any other method is a single point on those. This sort of step hasn't been checked against measurements. In a related check of 14 measured bonds of H, O, Cl and I atoms to metals, r²SCAN+rVV10 overbound by a mean 12% (28% in the four with a halogen), where RPBE erred by 5%. RPBE has no dispersion term, so can put a state that dispersion binds, as it does a large adsorbed molecule, far too high. The methods' agreement is therefore also counted without it. Each member's path starts from just one arrangement. So a difference of several tenths of an eV, or as much as a barrier itself, may only reflect the side from which the ligand comes, or a missed path."], "agreement": {"margin": 0.03, "all methods but RPBE": {"on_each_pair's_order": {"agree": 8, "disagree": 2}}, "all methods": {"on_each_pair's_order": {"agree": 6, "disagree": 4}}, "rev-vdW-DF2 against r²SCAN+rVV10": {"on_each_pair's_order": {"agree": 8, "disagree": 2}, "mean_difference": -0.062, "mean_absolute_difference_as_percent_of_the_mean_size": 7.3}, "RPBE against r²SCAN+rVV10": {"on_each_pair's_order": {"agree": 6, "disagree": 4}, "mean_difference": -0.04, "mean_absolute_difference_as_percent_of_the_mean_size": 22.4}}}, {"quantity": "the reaction energy of the ligand's uptake, to the lowest adsorbed product found, in eV"}, {"quantity": "the desorption energy of the lowest adsorbed product found, in eV"}, {"quantity": "the reaction energy, to the product in the gas, in eV"}]}